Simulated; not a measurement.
{"formula": "TlTaS3", "space_group": "Pnma", "property": "relaxed structure and formation energy", "method": {"name": "r²SCAN", "program": "our DFT code", "known_error": "On compounds other than oxides and halides in our tests, it missed measured formation enthalpies by 0.06 eV per atom and volumes by 1.6% on average. Its competing phases and elements may have used any of our builds. Put on one zero, their energies agreed within 0.13 meV per atom in nine of ten, but about one magnetic run in fifty ended in another state."}, "notes": ["A learned potential took the relaxation's first steps, and DFT finished it. No distortion of lower symmetry was looked for, except any that an order of spins or orbitals brings, so the crystal may be unstable against one.", "The values with spin–orbit coupling rest on a further run, with no atom moved. All the others leave it out. In our tests on six compounds, our DFT code and VASP differed by 0.01 eV per atom on average in the coupling's effect on the formation energy.", "The hull is built from a list of measured and predicted phases of these elements, in the same method. Most of those were relaxed by a learned potential and then loosely by DFT, which in a few left the potential's cell as it was.", "In our tests the cohesive energies of 22 transition metals missed by 0.4 eV per atom on average, and a compound carries its elements' errors in proportion.", "Without spin–orbit coupling, which lowers free atoms of Tl, Pb, Bi and Po, the cohesive energy is too high.", "A label such as S1 counts that element's sites, in the structure's order.", "The formation energy is relative to hcp Tl, bcc Ta and orthorhombic S₈.", "Our list of phases has no other structure of this formula, so none was compared."], "caution": "Some of these results are doubtful; see the notes after them.", "values": {"formation_energy_eV_per_atom": -0.96, "energy_above_hull_meV_per_atom": 0, "cohesive_energy_eV_per_atom": 4.74, "band_gap_eV": 0.72, "gap_is_direct": false, "least_direct_gap_eV": 0.74, "density_g_per_cm3": 6.73, "volume_Å3_per_atom": 23.76, "magnetic_order": "none", "formation_energy_with_spin_orbit_eV_per_atom": -0.925, "band_gap_with_spin_orbit_eV": 0.73, "least_direct_gap_with_spin_orbit_eV": 0.75, "dimensions_of_bonding": 3, "is_polar": false, "nearest_neighbours_Å": {"Ta–S": 2.24, "Tl–S": 3.14}, "neighbours": {"Tl": "8 S at 3.14 to 3.43 Å and 2 Tl at 3.52 Å", "Ta": "6 S at 2.24 to 2.75 Å [TaS₆ octahedron, uneven bonds, angles 80 to 99°]", "S1": "1 Ta at 2.24 Å and 4 Tl (2 at 3.14 and 2 at 3.23 Å)", "S2": "2 Ta at 2.45 Å (92° apart) and 3 Tl (1 at 3.22 and 2 at 3.43 Å)", "S3": "3 Ta (2 at 2.48 and 1 at 2.75 Å) and 1 Tl at 3.34 Å"}, "shortest_distances_of_other_pairs_Å": {"Ta–Ta": 3.52}, "lowest_mixture_of_other_formulas": [{"formula": "Tl3TaS4", "space_group": "P-1", "share_of_atoms": 0.48, "formation_energy_eV_per_atom": -0.82, "structure_is_by_analogy": true}, {"formula": "TaS3", "space_group": "C2/m", "share_of_atoms": 0.32, "formation_energy_eV_per_atom": -0.946}, {"formula": "TlTa3S6", "space_group": "P6_3/mcm", "share_of_atoms": 0.2, "formation_energy_eV_per_atom": -1.187, "structure_is_by_analogy": true}], "energy_above_that_mixture_meV_per_atom": -26}, "measured": ["Measured at an unlisted temperature: a = 9.228 Å, b = 3.503 Å and c = 14.209 Å (Teske et al., Zeitschrift für anorganische und allgemeine Chemie 628, 1511, 2002; COD 1535386). The relaxed volume is 3.4% larger. In the measured cell, the relaxed fractional coordinates put every atom within 0.04 Å of its measured place.", "The measured optical gap is 0.78 eV, at an unstated temperature, taken here to be of the form with space group Pnma (quoted by Panich et al., arXiv:cond-mat/0701688, 2007).", "Measured: band gap 0.78 eV (chain structure of edge-sharing double octahedra, powder, optical measurement).", "Measured: volume 22.97 Å³/atom (diffraction)."], "structure": {"cell": {"a": 9.34, "b": 3.519, "c": 14.456}, "sites": [["Tl", "4c", 0.0253, 0.25, 0.1726], ["Ta", "4c", 0.3389, 0.25, 0.9305], ["S", "4c", 0.2461, 0.25, 0.7875], ["S", "4c", 0.3082, 0.25, 0.5], ["S", "4c", 0.479, 0.25, 0.0982]], "relaxed_in": "r²SCAN", "before_relaxation": {"source": "a measured one from the Crystallography Open Database", "space_group": "Pnma", "cell": {"a": 9.228, "b": 3.503, "c": 14.209}, "sites": [["Tl", "4c", 0.0272, 0.25, 0.1708], ["Ta", "4c", 0.3393, 0.25, 0.9306], ["S", "4c", 0.2454, 0.25, 0.7854], ["S", "4c", 0.3105, 0.25, 0.5015], ["S", "4c", 0.4758, 0.25, 0.1]]}}, "notes_on_the_results": {"notes": ["Through its 8 S, Tl shares faces with 2 Tl, edges with 4 Tl and 5 Ta, and corners with 4 Tl and 3 Ta. Through its 6 S, Ta shares edges with 5 Tl and 4 Ta, and corners with 3 Tl.", "The Tl₃TaS₄ in the mixture lies 3 meV per atom below a measured form, which is in space group I-43m (COD 2310548).", "The relaxed crystal is itself among the listed phases, one from the Materials Project, and the Materials Project or the COD lists a sample in its space group.", "No moments survive from a start with parallel spins.", "The band gap is indirect, from a point near k = (0.08, 0, 0) to a point near k = (0.25, 0, 0). At their nearest, the two edges' k-points lie 0.11 Å⁻¹ apart. The least direct gap lies at a point near k = (0.17, 0, 0). Here k is in the reciprocal axes of the conventional cell.", "Without spin–orbit coupling, a narrow gap in r²SCAN of a compound of Sb, Te, Hg or Tl can be too wide as well as too narrow."]}, "run_times": {"relaxation_and_ground_state": ["Our DFT code, r²SCAN single point, 3 runs (20 atoms): from 9 s (36 k-points) to 16 s (96 k-points) on 4 vCPUs (AMD EPYC), summing to 36 s.", "Our DFT code, r²SCAN relaxation, 2 runs (20 atoms): 8 s (84 k-points, 2 steps) and 12 s (42 k-points, 9 steps) on 16 vCPUs (AMD EPYC).", "Our DFT code, r²SCAN single point with band energies, 2 runs (20 atoms, 60 k-points): 8 s (bands at 11 k-points) and 18 s (bands at 88 k-points) on 16 vCPUs.", "Our DFT code, r²SCAN single point with band energies, 2 runs (20 atoms, 60 k-points, bands at 7 k-points): 12 to 13 s each on 4 vCPUs (AMD EPYC).", "Our DFT code, r²SCAN+SOC single point with band energies (20 atoms, 36 k-points, bands at 16 k-points): 27 s on 16 vCPUs (Intel Xeon).", "Together these used 24 vCPU-minutes."]}}